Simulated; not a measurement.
{"title": "C₂H₅* + H* → C₂H₆(g), at two bonded surface atoms (Ga–C₂H₅ and P–H) on GaP(110)", "sort": "recombinative desorption", "process": "epitaxy on GaP from the vapour, or its doping, pretreatment or contamination", "equation": "C₂H₅* + H* → C₂H₆(g)", "surface": "GaP(110): unreconstructed, and the face of cleavage rather than the usual one of growth. It is clean but for the reacting site. The site is two bonded surface atoms (Ga and P), of which the first bears C₂H₅ and the second H. In the equation, * marks a group on the surface.", "series": [{"series": "recombinative desorption, as the reaction changes (crystal: GaP; face: (110); cover of the other sites: none; site: two bonded surface atoms)", "what_changes": "the reaction", "here": "C₂H₅* + H* → C₂H₆(g), at two bonded surface atoms (Ga–C₂H₅ and P–H)"}, {"series": "recombinative desorption, as the crystal changes (reaction: C₂H₅* + H* → C₂H₆(g); face: (110); cover of the other sites: none; site: two bonded surface atoms)", "what_changes": "the crystal", "here": "GaP, at two bonded surface atoms (Ga–C₂H₅ and P–H)"}, {"series": "recombinative desorption, as the face changes (reaction: C₂H₅* + H* → C₂H₆(g); crystal: GaP; cover of the other sites: none)", "what_changes": "the face", "here": "(110), at two bonded surface atoms (Ga–C₂H₅ and P–H)"}, {"series": "recombinative desorption, as the site changes (reaction: C₂H₅* + H* → C₂H₆(g); crystal: GaP; face: (110); cover of the other sites: none)", "what_changes": "the site", "here": "at two bonded surface atoms (Ga–C₂H₅ and P–H)"}], "method": {"slab": "The slab has 5 atomic layers, and was built at the bulk's r²SCAN+rVV10 lattice constants. Its lowest layer is held, as is the underside's ending of H. The top's reconstruction and cover were chosen, and weren't tested against others. For this record DFT relaxed all but the 24 held atoms of the slab's 80 (Ga₃₀P₃₀C₂H₁₈), in a periodic cell of 11.53 by 10.87 Å at 90° (1.25 nm²) that is 25 Å high. Any DFT that went into making the slab beforehand, as for its lattice constants, was done in our DFT code, another plane-wave PAW code.", "dft": "Plane-wave PAW DFT in VASP 6.6.1, with a cutoff of 500 eV, a 2×2 mesh of k-points shifted from Γ by 0.5 and 0.5 of a step, Gaussian smearing of 0.02 eV and a dipole correction. Each gas is one molecule in a box, at the same cutoff. The PAW datasets are VASP's C_GW_new, Ga_d, H_GW and P_h, whose projectors are applied in real space on slabs. Structures were converged on r²SCAN+rVV10's own forces, to 0.03 eV/Å unless a doubt says otherwise, by our optimiser, in which a learned potential only chooses the next point. Each energy is then a single point from a fresh start, with its total moment held at a whole number. Where a closed shell on a slab had orbitals that polarise easily, or a narrow gap, a start with opposed moments was tried too, and a triplet if that won, if the gap was narrow or, in r²SCAN+rVV10, if one atom had filled and empty levels close together. A molecule with a small gap was tried at other total moments. Other methods began from r²SCAN+rVV10's moments, and on a slab kept an open shell's total. The lowest state is given, and that search can miss a lower one. The values in HSE06-D3(BJ), rev-vdW-DF2 and RPBE are such single points on r²SCAN+rVV10's structures, and not those methods' own minima or saddles. RPBE has no dispersion term, so can put a state that dispersion binds, as it does a large adsorbed molecule, far too high. Short launches in RPBE start each run, seed its spins, and print the charges of r²SCAN+rVV10's orbitals, which they then hold still. Their energies and forces, of which VASP can warn, aren't used.", "search": "Paths were searched with the potential PET-MAD (PET-MAD-S 1.6, learned from r²SCAN without spin), with D3(BJ) added. From 1 choice of reacting atoms it relaxed 108 poses with the bonds half made, tried to climb from 14 of them to saddles, and drove the bonds from 10 other starts, and found 10 paths, repeats included. 2 of the lowest paths were then tried in DFT. The record gives one that runs downhill from the gas if there is one, and otherwise the lowest, preferring those without side reactions. Each saddle has a negative curvature in DFT, and was followed down on both sides. A lower path, or another reaction altogether, may exist.", "zero_point_terms": "They are harmonic, from the vibrations of 14 atoms at and around the reacting bonds, with all the others held. Each is for r²SCAN+rVV10's own states, and needn't suit a method whose value is between others. DFT's are from central differences of 0.03 Å, which soften the turning of an X–H, so that a free H₂'s or HF's reads up to about 200i cm⁻¹. "}, "known_errors": ["This sort of step missed our check against measurements. Against 6 measured barriers to the desorption of H₂ from Si, Ge and diamond, and of HCl and HBr from Ge, with zero-point terms added and the lowest of our mechanisms for each, r²SCAN+rVV10 was off by 0.33 eV on average (15% of their mean size), and too high in 4. On the same structures the error was 0.34 eV (15%) in HSE06-D3(BJ), 0.43 eV (19%) in rev-vdW-DF2, 0.49 eV (21%) in RPBE. Of 8 differences over 0.3 eV between those cases, r²SCAN+rVV10 had the right sign in 8, and was off by 0.63 eV (39%) on average. Most of the references rest on desorption peaks with an assumed prefactor, and are uncertain by about 15%. The largest misses, on diamond, are each for one mechanism. These checks, and any counts of repeated searches, are from calculations in our DFT code, another code. On our DFT code's structures for 81 cases, VASP's barriers and energies differed from that code's by a mean 0.016 eV in r²SCAN+rVV10 (1.4% of their mean size), by 0.009 eV or less in HSE06-D3(BJ) and RPBE (under 1%), and by 0.031 eV in rev-vdW-DF2 (3%). In the 38 quickest of 64 cases that were repeated whole, r²SCAN+rVV10's values differed by a median 0.013 eV (1%). But three of those searches ended with another path or site, and had values up to fourfold, or 1.5 eV, apart.", "In 94 random steps of this kind, a second search with two to four times the tries found a path more than 0.1 eV lower, or one with no barrier, in 6, where barriers averaged 1.0 eV. Six slower ones hadn't ended, and neither search can find a mechanism that wasn't among its routes.", "In our DFT code, a finer k-mesh moved barriers and reaction energies by under 0.01 eV on average (under 1%), and by 0.17 eV at most.", "Energies are electronic ones, extrapolated to no smearing, with no zero-point, thermal or entropy terms and no spin–orbit coupling. They hold for this slab and coverage, and the slab's size wasn't varied for this case."], "doubts": ["Some of these results are doubtful; see the notes after them."], "reacting_bonds": {"site_and_mechanism": "the two groups join and leave", "bonds_to_form": ["C74–H73"], "bonds_to_break": ["Ga5–C74", "P2–H73"]}, "outcome": "One saddle was found on the path.", "values": [{"quantity": "barrier", "definition": "The energy of the saddle less that of the surface before the step. The path itself starts 0.69 eV above the latter, and no barrier between those two was calculated.", "eV": {"r²SCAN+rVV10": 1.73, "HSE06-D3(BJ)": 1.82, "rev-vdW-DF2": 1.67, "RPBE": 1.72}, "agreement": "The slab's 3 methods with dispersion span 0.15 eV, or 9% of r²SCAN+rVV10's value.", "zero_point_term_to_add_eV": {"r²SCAN+rVV10": -0.07}}, {"quantity": "reverse barrier", "definition": "The energy of the saddle less that of the path's end.", "eV": {"r²SCAN+rVV10": 1.84, "HSE06-D3(BJ)": 1.92, "rev-vdW-DF2": 1.83, "RPBE": 2.0}, "agreement": "The slab's 3 methods with dispersion span 0.09 eV, or 5% of r²SCAN+rVV10's value.", "zero_point_term_to_add_eV": {"r²SCAN+rVV10": -0.13}}, {"quantity": "reaction energy", "definition": "The energy of the products apart less that of the surface before the step. It's negative where the step releases energy. The surface after is the lowest of 2 relaxed forms.", "eV": {"r²SCAN+rVV10": 0.19, "HSE06-D3(BJ)": 0.26, "rev-vdW-DF2": 0.11, "RPBE": -0.46}, "agreement": "The slab's 3 methods with dispersion agree on the sign, and span 0.15 eV, or 79% of r²SCAN+rVV10's value. RPBE, without dispersion, has the opposite sign to r²SCAN+rVV10.", "zero_point_term_to_add_eV": {"r²SCAN+rVV10": 0.05}}, {"quantity": "reaction energy before anything leaves", "definition": "The energy of the path's end less that of the surface before the step.", "eV": {"r²SCAN+rVV10": -0.11, "HSE06-D3(BJ)": -0.09, "rev-vdW-DF2": -0.15, "RPBE": -0.28}, "agreement": "The slab's 3 methods with dispersion agree on the sign, and span 0.06 eV, or 55% of r²SCAN+rVV10's value. RPBE, without dispersion, has the same sign as r²SCAN+rVV10.", "zero_point_term_to_add_eV": {"r²SCAN+rVV10": 0.06}}, {"quantity": "desorption energy of what leaves", "definition": "The energy of the products apart less that of the path's end. It includes the surface's relaxation afterwards, and no barrier to it was searched for.", "eV": {"r²SCAN+rVV10": 0.3, "HSE06-D3(BJ)": 0.35, "rev-vdW-DF2": 0.26, "RPBE": -0.18}, "agreement": "The slab's 3 methods with dispersion agree on the sign, and span 0.09 eV, or 30% of r²SCAN+rVV10's value. RPBE, without dispersion, has the opposite sign to r²SCAN+rVV10.", "zero_point_term_to_add_eV": {"r²SCAN+rVV10": -0.01}}], "rate_constants": {"about": "log₁₀ of rates in s⁻¹ over one saddle at one site, by harmonic transition-state theory. Each takes its method's energies, and r²SCAN+rVV10's quantum vibrations of the atoms that the zero-point terms cover, with those under 50 cm⁻¹ raised to that. The spread is that of the methods with dispersion. It isn't the whole error, since tunnelling, other paths, anharmonic motion and the other atoms' entropy are left out. None is given where a barrier is too low for the theory, or from a molecule that the method binds by under 3kT. They haven't been checked against measurements, and aren't rates of growth or etching.", "tables": [{"of": "From the surface before the step over the saddle.", "rates": [{"celsius": 400, "log10_per_second": {"r²SCAN+rVV10": 0.0, "HSE06-D3(BJ)": -0.7, "rev-vdW-DF2": 0.5, "RPBE": 0.1}, "spread_in_decades": 1.2}, {"celsius": 550, "log10_per_second": {"r²SCAN+rVV10": 2.3, "HSE06-D3(BJ)": 1.8, "rev-vdW-DF2": 2.7, "RPBE": 2.4}, "spread_in_decades": 0.9}, {"celsius": 700, "log10_per_second": {"r²SCAN+rVV10": 3.9, "HSE06-D3(BJ)": 3.4, "rev-vdW-DF2": 4.2, "RPBE": 4.0}, "spread_in_decades": 0.8}]}, {"of": "Backwards from the path's end over the saddle. The molecule can desorb instead, so this doesn't rank gases by how readily they react.", "rates": [{"celsius": 400, "log10_per_second": {"r²SCAN+rVV10": -1.6, "HSE06-D3(BJ)": -2.1, "rev-vdW-DF2": -1.4, "RPBE": null}, "spread_in_decades": 0.7}, {"celsius": 550, "log10_per_second": {"r²SCAN+rVV10": 0.8, "HSE06-D3(BJ)": 0.3, "rev-vdW-DF2": 0.9, "RPBE": null}, "spread_in_decades": 0.6}, {"celsius": 700, "log10_per_second": {"r²SCAN+rVV10": 2.4, "HSE06-D3(BJ)": 2.0, "rev-vdW-DF2": 2.5, "RPBE": null}, "spread_in_decades": 0.5}]}]}, "notes": ["HSE06-D3(BJ)'s exact exchange is on VASP's coarser grid (PRECFOCK = Fast). "], "states": {"about": "All of these are r²SCAN+rVV10's, unless a key names another method. An atom's number is its place in the cell, and a bonded neighbour is any atom within about 1.3 times the sum of the covalent radii, which at a saddle can be a mere contact. Energies count from the surface before the step, with any arriving gas far away. An imaginary wavenumber is from DFT's curvature along a direction that the optimiser's model gave, so its size is roughly a lower limit. A slab's gap and edges are those of the whole thin slab at its k-points, surface states and underside included, so they aren't the material's own. Those points omit Γ, so they can overstate even the slab's gap, and serve only to compare states. Where a molecule has no bound empty level, its LUMO is a state of its box. The dipole is the whole cell's, and is positive where its positive end is on top. Bader's charges are from VASP's smooth valence density, in basins that critic2 found, and in tests lay up to 0.23 e from those of our DFT code (about 6% of Si's, and 10% of H's). ", "in_order": [{"state": "the surface before the step", "is": "a minimum", "energy_eV": 0.0, "lengths_Å": {"C74–H73": 3.91, "Ga5–C74": 1.98, "P2–H73": 1.42}, "bonded_neighbours_Å": {"P2": "H73 1.42, Ga4 2.33, Ga14 2.37, Ga5 2.46", "Ga5": "C74 1.98, P3 2.36, P17 2.39, P2 2.46", "H73": "P2 1.42", "C74": "H80 1.09, H79 1.10, C75 1.53, Ga5 1.98"}, "bader_charges_e": {"P2": -0.15, "Ga5": 0.98, "H73": -0.42, "C74": -0.24}, "gap_eV": {"r²SCAN+rVV10": 1.89, "HSE06-D3(BJ)": 2.37}, "band_edges_from_the_vacuum_eV": {"r²SCAN+rVV10": {"highest_filled": -5.57, "lowest_empty": -3.68}, "HSE06-D3(BJ)": {"highest_filled": -5.84, "lowest_empty": -3.47}}, "dipole_e_Å": -0.11}, {"state": "the path's start", "is": "a minimum", "energy_eV": 0.69, "lengths_Å": {"C74–H73": 3.31, "Ga5–C74": 1.97, "P2–H73": 1.44}}, {"state": "the saddle", "is": "a saddle", "energy_eV": 1.73, "lengths_Å": {"C74–H73": 1.59, "Ga5–C74": 2.14, "P2–H73": 1.72}, "angles_deg": {"Ga5–C74–H73": 52, "P2–H73–C74": 168}, "imaginary_wavenumber_per_cm": 1129, "bonded_neighbours_Å": {"P2": "H73 1.72, Ga4 2.31, Ga14 2.37, Ga5 2.67", "Ga5": "H73 1.71, C74 2.14, P3 2.30, P17 2.31, P2 2.67", "H73": "Ga5 1.71, P2 1.72", "C74": "H80 1.10, H79 1.10, C75 1.52, Ga5 2.14"}, "bader_charges_e": {"P2": -0.71, "Ga5": 0.93, "H73": 0.03, "C74": -0.36}, "gap_eV": {"r²SCAN+rVV10": 1.91, "HSE06-D3(BJ)": 2.38}, "dipole_e_Å": -0.08}, {"state": "the path's end", "is": "a minimum", "energy_eV": -0.11, "lengths_Å": {"C74–H73": 1.1, "Ga5–C74": 3.08, "P2–H73": 3.22}, "bonded_neighbours_Å": {"P2": "Ga4 2.31, Ga5 2.32, Ga14 2.37", "Ga5": "P3 2.32, P2 2.32, P17 2.32", "H73": "C74 1.10", "C74": "H80 1.09, H73 1.10, H79 1.10, C75 1.52"}, "bader_charges_e": {"P2": -0.77, "Ga5": 0.83, "H73": 0.0, "C74": 0.03}, "gap_eV": {"r²SCAN+rVV10": 1.89, "HSE06-D3(BJ)": 2.36}, "dipole_e_Å": -0.1}, {"state": "the surface after the step", "is": "a minimum", "bonded_neighbours_Å": {"P2": "Ga4 2.31, Ga5 2.31, Ga14 2.37", "Ga5": "P2 2.31, P3 2.31, P17 2.32"}, "bader_charges_e": {"P2": -0.77, "Ga5": 0.8}, "gap_eV": {"r²SCAN+rVV10": 1.88, "HSE06-D3(BJ)": 2.34}, "band_edges_from_the_vacuum_eV": {"r²SCAN+rVV10": {"highest_filled": -5.79, "lowest_empty": -3.92}, "HSE06-D3(BJ)": {"highest_filled": -6.03, "lowest_empty": -3.69}}, "dipole_e_Å": -0.24}, {"state": "the leaving gas", "is": "a molecule of C₂H₆", "lengths_Å": {"C74–H73": 1.09}, "bonded_neighbours_Å": {"H73": "C74 1.09", "C74": "H79 1.09, H80 1.09, H73 1.09, C75 1.52"}, "bader_charges_e": {"H73": -0.02, "C74": 0.09}, "homo_lumo_gap_eV": {"r²SCAN+rVV10": 8.31, "HSE06-D3(BJ)": 8.73}}]}, "structures": {"about": "Positions in Å of the reacting groups and the atoms that hold them, with the vacuum along +z. The slab is periodic in its plane, so two bonded atoms may be printed a cell apart. The minima and saddles are r²SCAN+rVV10's.", "the path's start": "P2 3.82 1.26 14.99; P3 7.70 1.11 15.18; Ga4 1.79 2.27 14.55; Ga5 6.14 2.83 15.11; Ga14 3.82 -0.09 13.05; P17 5.82 4.01 13.07; H73 4.34 2.28 14.11; C74 5.62 3.69 16.81; C75 5.81 2.77 18.01; H76 5.51 3.26 18.94; H77 5.21 1.86 17.91; H78 6.85 2.46 18.12; H79 6.23 4.60 16.90; H80 4.59 4.02 16.71", "the saddle": "P2 3.77 1.08 15.19; P3 7.71 1.08 15.17; Ga4 1.88 2.24 14.57; Ga5 5.97 2.54 14.80; Ga14 3.88 -0.02 13.09; P17 5.76 4.01 13.02; H73 4.60 2.45 15.82; C74 5.46 3.51 16.64; C75 5.84 2.73 17.88; H76 5.71 3.33 18.78; H77 5.24 1.83 17.99; H78 6.89 2.42 17.85; H79 6.14 4.35 16.44; H80 4.47 3.99 16.72", "the path's end": "P2 3.85 1.13 15.16; P3 7.69 1.13 15.16; Ga4 1.93 2.27 14.57; Ga5 5.77 2.30 14.60; Ga14 3.84 -0.05 13.11; P17 5.77 4.02 13.04; H73 5.39 2.94 17.34; C74 5.94 3.88 17.25; C75 7.25 3.85 18.01; H76 7.80 4.79 17.88; H77 7.08 3.70 19.08; H78 7.90 3.03 17.67; H79 6.12 4.10 16.18; H80 5.28 4.68 17.58"}, "notes_on_the_results": {"doubts": ["The path's start lies 0.69 eV above the surface before the step. No path up to it was converged, so a higher saddle may lie there."]}, "run_times": ["relaxations with the learned potential PET-MAD and D3(BJ) (80 atoms): 36 s on 8 vCPUs (Intel Xeon).", "search for the step's paths with the learned potential PET-MAD and D3(BJ) (80 atoms): 1,161 s on 16 vCPUs (AMD EPYC).", "r²SCAN+rVV10 relaxation in VASP, with the learned potential PET-MAD choosing the steps, 4 runs (72 to 80 atoms): 653 to 1,397 s each on 32 vCPUs (AMD EPYC, Intel Xeon).", "r²SCAN+rVV10 single point in VASP, after a rough start in RPBE, 8 runs (72 to 80 atoms): 362 to 1,387 s each on 32 vCPUs (AMD EPYC, Intel Xeon).", "r²SCAN+rVV10 search for saddles and their ends in VASP, with the learned potential PET-MAD choosing the steps (80 atoms): 6,880 s on 32 vCPUs (Intel Xeon).", "r²SCAN+rVV10 relaxation of a molecule in VASP, with the learned potential PET-MAD choosing the steps (8 atoms): 127 s on 8 vCPUs (Intel Xeon).", "r²SCAN+rVV10 single point of a molecule in VASP, after a rough start in RPBE (8 atoms): 108 s on 8 vCPUs (AMD EPYC).", "rev-vdW-DF2 single point of a molecule in VASP, after a rough start in RPBE (8 atoms): 43 s on 8 vCPUs (AMD EPYC).", "RPBE single point of a molecule in VASP, after a rough start in RPBE (8 atoms): 26 s on 8 vCPUs (Intel Xeon).", "HSE06-D3(BJ) single point of a molecule in VASP, after a rough start in RPBE (8 atoms): 36 s on 8 vCPUs (Intel Xeon).", "rev-vdW-DF2 single point in VASP, after a rough start in RPBE, 4 runs (72 to 80 atoms): 221 to 632 s each on 32 vCPUs (AMD EPYC).", "RPBE single point in VASP, after a rough start in RPBE, 4 runs (72 to 80 atoms): 159 to 308 s each on 32 vCPUs (AMD EPYC, Intel Xeon).", "HSE06-D3(BJ) single point in VASP, after a rough start in RPBE, 4 runs (72 to 80 atoms): 1,335 to 2,738 s each on 32 vCPUs (AMD EPYC).", "r²SCAN+rVV10 force constants by finite differences in VASP, 4 runs (72 to 80 atoms): 5,772 to 17,713 s each on 32 vCPUs (AMD EPYC, Intel Xeon).", "r²SCAN+rVV10 force constants by finite differences in VASP (8 atoms): 1,157 s on 8 vCPUs (AMD EPYC)."]}